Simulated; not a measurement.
{"formula": "CoRh2Al8", "space_group": "Immm", "property": "optical response and colour of a metal", "method": {"name": "r²SCAN", "program": "dft", "known_error": "In our tests on 21 metals, its reflectance near 633 nm missed the measured one by 4 percentage points in the median, but by 19 to 28 in copper, TiN and AuAl₂, and in an earlier test by 38 in VN."}, "notes": ["The spectrum is that of independent particles, without local fields or spin–orbit coupling. The free electrons' damping isn't calculated, but taken as 0.1 eV. The transitions between bands are smeared by 0.1 eV, and their lifetimes, which would smooth peaks and dips, are left out.", "A reflectance is a flat surface's at normal incidence, and the colour is that of its mirror reflection in daylight. They and ε are means over polarisations. The film is free-standing and has that mean ε, and the sunlight is AM1.5G. The sphere is far smaller than the wavelength, and a value for a range is a mean over photon energy. The dip is the lowest clear local minimum from 390 to 750 nm, and its place is only rough.", "The lowest plasmon is taken as the first energy at which ε₁ rises through zero with an ε₂ under 2, or under 5 if that zero is sharp. The strongest peak of energy loss can lie far higher. Over 8 eV ε₁ often grazes zero, so the plasmon can be many eV wide, and another zero could have counted. Its energy hasn't been tested against measurement.", "The remaining notes are on the crystal's structure and ground state.", "r²SCAN puts the magnetic metals Cr, Fe and Co too low in energy beside many of their compounds, so one that has been made can seem unstable, most of all where that element is among its competing phases."], "structure": {"cell": {"a": 3.947, "b": 7.107, "c": 11.318}, "sites": [["Co", "2a", 0, 0, 0], ["Rh", "4i", 0, 0, 0.3088], ["Al", "4h", 0, 0.1934, 0.5], ["Al", "4j", 0.5, 0, 0.1422], ["Al", "8l", 0, 0.2732, 0.1588]], "relaxed_in": "r²SCAN", "starting_structure": "a calculated one from the Alexandria database"}, "values": {"unscreened_plasma_energy_of_free_electrons_eV": 3.71, "least_unscreened_plasma_energy_over_polarisations_eV": 3.2, "polarisation_of_plasmon_and_onset": "along a", "lowest_plasmon_eV": 17.79, "interband_onset_eV": null, "reflectance_percent": {"450 nm": 50, "550 nm": 46, "633 nm": 47, "650 nm": 47}, "permittivity_at_633_nm": {"ε1": 6.5, "ε2": 18}, "dip_in_reflectance": {"wavelength_nm": 550, "reflectance_percent": 46}, "interband_ε2": {"0.5 eV": 50, "0.75 eV": 39, "1 eV": 29, "1.25 eV": 24, "1.5 eV": 23, "2 eV": 17, "3 eV": 20, "5 eV": 11}, "colour_CIELAB": {"L*": 74, "a*": 1, "b*": -3, "C*": 3}, "sunlight_absorbed_by_an_opaque_piece_percent": 46, "daylight_through_a_10_nm_film_percent": 24, "width_of_hyperbolic_range_eV": 0.0, "absorption_of_a_small_sphere_in_water_um2_per_um3": {"400 to 700 nm": 11, "700 to 1350 nm": 5.8}, "mean_interband_ε2_from_800_to_2500_nm": 31}, "ground_state": {"method": "r²SCAN", "program": "dft", "energy_above_hull_meV_per_atom": 103, "magnetic_order": "none"}, "notes_on_the_results": {"notes": ["The free electrons' plasma energy is 3.71 eV (4.4 along a, 3.2 along b and 3.5 along c). The plasmon is given for light polarised along a, where the crystal conducts best. That polarisation's ε₁ first rises through zero at 1.71 eV, but with an ε₂ of 14 that is too damped to count as a plasmon. The lowest zero that is sharp, or has little loss, is the plasmon at 17.79 eV.", "For light polarised along a, the ε₂ of the transitions between bands is already over 1 at 0.3 eV, the lowest energy that is looked at, so no onset is given. A clear window, in which it stays under 1 just above the plasmon, is looked for only where the plasmon lies under 5 eV.", "At 633 nm, depending on the polarisation, it reflects 42% along a, 51% along b and 47% along c, a contrast of 9 points.", "The absorption of a small sphere of it in water has no strong, clear peak between 0.5 and 5 eV, but rises to 47 μm² per μm³ by 5 eV. The sphere's plasmon needs ε₁ near −3.5 and a small ε₂.", "From 0.85 eV to 1.70 eV, ε₁ is negative for one polarisation and positive for another, and that is the widest of several such stretches. But to count as hyperbolic it has to be larger in size than ε₂ in both, and no such range is 0.05 eV wide. Within that stretch it comes nearest at 1.16 eV, where ε is −6.8 + 25i along a, 5.4 + 19i along b and 2.1 + 35i along c."]}, "run_times": {"this_property": ["r²SCAN single point with independent-particle optics (11 atoms, 400 k-points, 100-point k-mesh for the optics, 103 bands, k·p interpolation between the k-points): 2.4 min on 4 vCPUs (Intel Xeon)."]}}